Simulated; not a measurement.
{"formula": "Mn2PdTe4", "space_group": "C2/m", "property": "magnetic moments under pressure", "method": {"name": "r²SCAN, from cells of slightly less and more volume with the shape and atoms relaxed, at 0 K", "program": "dft", "known_error": "In our tests of r²SCAN on three strongly magnetic metals, the net moment's fall with pressure was within 12% of the measured one in two of them, but three times too small in YFe₂, and in 29 crystals whose d ln m/d ln V was 1 or more, another meta-GGA found no magnetic order in half, and typically differed by a factor of two in the rest."}, "notes": ["The values leave out spin–orbit coupling.", "The remaining notes are on the crystal's structure and ground state.", "r²SCAN can give a metal moments that are too large, or that the real one lacks, and can choose the wrong order."], "structure": {"cell": {"a": 13.887, "b": 4.09, "c": 6.923, "beta": 118.92}, "sites": [["Mn", "4i", 0.2563, 0, 0.2858], ["Pd", "2a", 0, 0, 0], ["Te", "4i", 0.1128, 0, 0.4495], ["Te", "4i", 0.3634, 0, 0.0231]], "relaxed_in": "r²SCAN", "starting_structure": "a calculated one from the Alexandria database"}, "values": {"log_moment_slope_with_log_volume": 0.51, "hydrostatic_bulk_modulus_GPa": 54.7}, "ground_state": {"method": "r²SCAN", "program": "dft", "energy_above_hull_meV_per_atom": 71, "magnetic_order": "antiferromagnetic"}, "notes_on_the_results": {"notes": ["With 2% less and more volume (steps of 0.02 in ln V), and the shape and atoms relaxed, in the same magnetic order, the pressure changes by +1.15 and −1.04 GPa, which is a bulk modulus of 54.7 GPa. Each 1% of volume changes a by 0.32%, b by 0.32% and c by 0.36%, and the angles too.", "The integral of the spin density's size, which is 1.31 μB per atom, changes by −1.05% when squeezed and by +1.01% when stretched, so d ln m/d ln V is 0.51."]}, "run_times": {"this_property": ["r²SCAN relaxation in a fixed cell, 7 runs (14 atoms, 288 k-points, spin-polarised): from 58 s to 2.0 min (both of those: 4 steps) on 16 vCPUs, summing to 11 min."]}}